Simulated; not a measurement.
{"formula": "ScNbFe2", "space_group": "P4/mmm", "property": "relaxed structure and formation energy", "method": {"name": "r²SCAN", "program": "dft", "known_error": "On magnetic metals in our tests, it missed measured formation enthalpies by 0.08 eV per atom and volumes by 2% on average. Its competing phases and elements may have used any of our builds. Put on one zero, their energies agreed within 0.13 meV per atom in nine of ten, but about one magnetic run in fifty ended in another state."}, "notes": ["A learned potential took the relaxation's first steps, and DFT finished it. No distortion of lower symmetry was looked for, except any that an order of spins or orbitals brings, so the crystal may be unstable against one.", "The hull is built from a list of measured and predicted phases of these elements, in the same method. Most of those were relaxed by a learned potential and then loosely by DFT, which in a few left the potential's cell as it was.", "In our tests the cohesive energies of 22 transition metals missed by 0.4 eV per atom on average, and a compound carries its elements' errors in proportion.", "The states at the Fermi level are averaged over about 0.1 eV.", "The formation energy is relative to hcp Sc (ferromagnetic in r²SCAN, unlike the real metal; the moments lower that metal by about 40 meV per Sc atom), bcc Nb and ferromagnetic bcc Fe.", "r²SCAN puts the magnetic metals Cr, Fe and Co too low in energy beside many of their compounds, so one that has been made can seem unstable, most of all where that element is among its competing phases. In our tests, the formation energies of CoSb, Co₂P, Zr₂Co, HfCo₂, FeGe, FeSi and Cr₃Si lay about 0.1 to 0.2 eV per atom above measured ones, but those of Pt's alloys with Cr or Fe (CrPt₃, FePt, FePt₃ and Fe₃Pt) lay about as far below.", "r²SCAN can give a metal moments that are too large, or that the real one lacks, and can choose the wrong order."], "structure": {"cell": {"a": 3.098, "c": 6.208}, "sites": [["Sc", "1a", 0, 0, 0], ["Nb", "1b", 0, 0, 0.5], ["Fe", "2h", 0.5, 0.5, 0.2717]], "relaxed_in": "r²SCAN", "before_relaxation": {"source": "a calculated one from the Alexandria database", "space_group": "P4/mmm", "cell": {"a": 3.074, "c": 6.232}, "sites": [["Sc", "1a", 0, 0, 0], ["Nb", "1b", 0, 0, 0.5], ["Fe", "2h", 0.5, 0.5, 0.267]]}}, "values": {"formation_energy_eV_per_atom": 0.037, "energy_above_hull_meV_per_atom": 160, "cohesive_energy_eV_per_atom": 4.91, "band_gap_eV": 0.0, "states_at_fermi_level_per_eV_per_atom": 0.32, "unenhanced_sommerfeld_coefficient_mJ_per_K2_per_mol_of_atoms": 0.75, "density_g_per_cm3": 6.95, "volume_Å3_per_atom": 14.9, "magnetic_order": "antiferromagnetic", "kind_of_order_is_decided_in_this_method": true, "net_moment_μB_per_formula_unit": 0.0, "dimensions_of_bonding": 3, "is_polar": false, "nearest_neighbours_Å": {"Nb–Fe": 2.61, "Sc–Fe": 2.77}, "neighbours": {"Sc": "8 Fe at 2.77 Å, 4 Sc at 3.10 Å and 2 Nb at 3.10 Å", "Nb": "8 Fe at 2.61 Å, 4 Nb at 3.10 Å and 2 Sc at 3.10 Å", "Fe": "4 Nb at 2.61 Å, 4 Sc at 2.77 Å and 5 Fe (1 at 2.83 and 4 at 3.10 Å)"}, "lowest_mixture_of_other_formulas": [{"formula": "ScFe2", "space_group": "Fd-3m", "share_of_atoms": 0.75, "formation_energy_eV_per_atom": -0.164, "structure_is_from": "the Materials Project"}, {"formula": "Nb", "share_of_atoms": 0.25}], "energy_above_that_mixture_meV_per_atom": 160}, "notes_on_the_results": {"notes": ["Another structure of this formula, one built by analogy in space group Fm-3m, lies 13 meV per atom above the crystal."]}, "run_times": {"relaxation_and_ground_state": ["The learned potential PET-OMat, first guess at the structure, which DFT may not use (4 atoms): 10 s on 4 vCPUs (AMD EPYC).", "r²SCAN single point, 20 runs: from 6 s (4 atoms, 810 k-points, light settings) to 30 s (8 atoms, 400 k-points, spin-polarised, light settings) on 4 vCPUs (AMD EPYC), summing to 5.0 min.", "r²SCAN single point, 2 runs (8 atoms, 400 k-points, spin-polarised, light settings): 7 to 15 s each on 16 vCPUs (AMD EPYC).", "r²SCAN relaxation, 5 runs (4 atoms, spin-polarised): from 15 s (648 k-points, 6 steps) to 26 s (576 k-points, 8 steps) on 4 vCPUs (AMD EPYC), summing to 1.7 min.", "r²SCAN relaxation, 5 runs (spin-polarised): from 13 s (8 atoms, 288 k-points, 6 steps) to 35 s (4 atoms, 3,150 k-points, 8 steps) on 16 vCPUs (AMD EPYC), summing to 2.0 min.", "r²SCAN single point, 3 runs (spin-polarised, light settings): from 17 s (4 atoms, 648 k-points) to 74 s (8 atoms, 400 k-points) on 4 vCPUs (AMD EPYC), summing to 1.8 min.", "r²SCAN single point with band energies (4 atoms, 3,388 k-points, bands at 325 k-points, spin-polarised): 19 s on 16 vCPUs (AMD EPYC).", "Together these used 77 vCPU-minutes."]}}